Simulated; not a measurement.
{"fragment": "Al(N(CH3)2)", "formula": "AlC2H6N", "face": "Al₃Sc(111)", "about": "Part of a network of reactions for the thermal atomic layer deposition of Al3Sc on itself. The slab was cut from the crystal at rev-vdW-DF2's lattice (a = 4.094 Å), and is 7.3 Å thick, with its lowest 50% of atoms held and Al and Sc outermost. In rev-vdW-DF2 it had the lowest surface energy of 9 endings of 5 low-index faces that aren't polar, each in its smallest cell, at chemical potentials midway between those of the film's equilibria with its two neighbouring solids. In rev-vdW-DF2's tests of this slab with Cl, CO and an adatom, a finer k-mesh than the energies' moved an energy of adsorption by up to 0.03 eV (2.3%), a wider cell (where the site was the same) by 0.04 eV (2.8%), and more held layers by 0.11 eV (7.6%), where the percentages are of those energies' mean size.", "method": "Plane-wave PAW DFT. rev-vdW-DF2 made the structures and vibrations, from starts that learned potentials proposed, and r²SCAN+rVV10, optB88-vdW and RPBE are single points on those structures. optB88-vdW is close kin to rev-vdW-DF2, so their agreement shows little, and RPBE has no dispersion, so it binds large fragments too weakly. A star marks what is adsorbed. Each fragment is alone in its cell on a clean face, where a film that grows is crowded and rough. Energies are electronic, with no zero-point energy unless they say so. The slab is Al48Sc16, with its lowest 32 atoms held, in a cell of 1.16 nm² by 25 Å, with a dipole correction. Its k-mesh is 2×2 shifted for structures and 3×3 shifted for energies, which are extrapolated from a Gaussian smearing of 0.2 eV. Each energy had a search for lower electronic states. rev-vdW-DF2's also tested for a magnet, and the other methods have spin only where it found one. Free molecules and solids were relaxed in rev-vdW-DF2 too, in cells and meshes of their own, and each method has one cutoff for them and the slab. Atoms count as bonded within 1.22 times the sum of their covalent radii plus 0.1 Å, and hollows of different stacking aren't told apart. Wavenumbers are with the slab held still, so by the reduced mass the stretch of a bond to one of its atoms is too low, by up to about half where that atom is much the lighter.", "search": "The learned potential PET-MAD relaxed 112 starts, which were made by docking it at random sites. It then tried 64 changes to the lowest. Another learned potential relaxed 144 more starts. DFT relaxed 5 of the proposed structures.", "known_errors": ["Against 9 binding energies of H, O and small molecules on Ru, Rh and Ir, derived from measurements, the mean absolute error was 0.33 eV (29% of the mean size) in rev-vdW-DF2, 0.49 (43%) in r²SCAN+rVV10, 0.33 (29%) in optB88-vdW and 0.29 (25%) in RPBE. In rev-vdW-DF2, all of them were too strong. RPBE's error is mostly that of NH₃ and two alkanes, which it binds too weakly or not at all. In rev-vdW-DF2, 7 differences between them of over 0.2 eV (0.61 on average) were 25% off, and 100% had the right sign. So rev-vdW-DF2 missed our pass mark (0.2 eV and 25%, with differences under 50% off and 85% right in sign). Trends between faces are barely tested. No measured case had a halogen, a precursor or a large ligand, or was on Mo or a compound.", "In all 26 whole reactions that were checked against tabulated enthalpies (of metal halides, carbonyls and RuO₄), all four methods put the way from the gaseous precursor to the film too far uphill, by a mean 1.6 to 1.9 eV a molecule (47% to 57% of the mean size). Their spread doesn't show this error, and how it's shared among the steps is unknown.", "A random 75 early fragments were searched again, about three times as hard and from another seed. In rev-vdW-DF2 that found a state over 0.1 eV lower (3% of a mean formation energy) in 6 of them, by at most 0.8 eV. The larger ones among them had had about 50 to 65 starts on PET-MAD, where later ones have 112."], "formation_energy_eV": {"reaction": "Al(solid) + 2 CH4(g) + NH3(g) → Al(N(CH3)2)* + 2.5 H2(g)", "rev-vdW-DF2": 1.15, "r²SCAN+rVV10": 1.3, "optB88-vdW": 0.99, "RPBE": 1.8, "range": "0.81 eV, 62% of their mean size (0.31 eV without RPBE)", "signs": "agree"}, "in_rev-vdW-DF2": {"bonded": "Al to 3 Al", "bonds_to_the_slab_Å": {"Al1–Al(s)": [2.61, 2.61, 2.63]}, "own_bonds_Å": {"Al1–N6": 1.8, "C2–N6": 1.45, "N6–C7": 1.45}, "bader_charge_e": 0.03, "bader_charges_e": {"Al1": 0.8, "C2": 0.36, "N6": -1.42, "C7": 0.36}, "work_function_eV": {"clean": 4.43, "with_it": 4.2}, "largest_move_of_a_slab_atom_Å": 0.18, "wavenumbers_cm-1": "38 45 48 113 128 142 177 231 240 271 361 630 968 1054 1074 1116 1161 1254 1396 1416 1419 1424 1448 1467 2857 2864 2884 2896 2965 2972", "poses_and_their_eV_above_it_on_the_structures_mesh": [["Al to 3 Al and 1 Sc; N to 1 Sc", -0.03], ["Al to 3 Al", 0.0], ["Al to 3 Al", 0.04], ["Al to 3 Al and 1 Sc; N to 1 Al", 0.11]], "structure_Å": "Al1 0.00 0.00 1.76; C2 0.00 -1.15 4.38; H3 -0.90 -1.21 5.02; H4 0.88 -1.17 5.05; H5 0.03 -2.06 3.75; N6 -0.02 0.04 3.55; C7 -0.06 1.27 4.32; H8 -0.97 1.32 4.96; H9 -0.08 2.15 3.65; H10 0.82 1.37 4.98; Al(s) -0.04 -1.82 -0.11; Al(s) -1.61 0.90 -0.12; Al(s) 1.55 0.92 -0.13"}, "run_times": ["a search for a fragment's poses with the learned potential PET-MAD (74 atoms): 579 s on 16 vCPUs (AMD EPYC).", "relaxations with a learned potential, and not DFT (74 atoms): 22 s on one shared H100.", "rev-vdW-DF2 relaxation of a slab, 6 runs (64 to 74 atoms): 17 to 123 s each on 16 vCPUs (AMD EPYC).", "rev-vdW-DF2 single point on a slab, with a search for lower electronic states, 4 runs (64 to 74 atoms): 14 to 254 s each on 16 vCPUs (AMD EPYC).", "r²SCAN+rVV10 single point on a slab, with a search for lower electronic states, 2 runs (64 to 74 atoms): 59 to 119 s each on 16 vCPUs (AMD EPYC, Intel Xeon).", "optB88-vdW single point on a slab, with a search for lower electronic states, 2 runs (64 to 74 atoms): 23 to 39 s each on 16 vCPUs (AMD EPYC).", "RPBE single point on a slab, with a search for lower electronic states, 2 runs (64 to 74 atoms): 12 to 30 s each on 16 vCPUs (AMD EPYC).", "rev-vdW-DF2 force constants of an adsorbate by finite differences in the DFT code, 2 runs (74 atoms): 191 to 327 s each on 16 vCPUs (AMD EPYC)."]}